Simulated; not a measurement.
{"property": "how strain changes a hop's barrier", "host": "bcc Mo", "formula": "Mo", "defect": "Ta on a site of Mo paired with a vacancy of Mo", "symbol": "Ta_Mo–v_Mo", "method": "Plane-wave PAW DFT, in a supercell of 128 sites with 4×4×4 k-points, Methfessel–Paxton smearing of 0.2 eV and the defect's own symmetry, at 0 K and without vibrations, dispersion or spin–orbit coupling. The starts are the lowest form and the highest saddle of the lowest path for long-range travel that a search with elastic bands had found in r²SCAN, without strain and with an older build. That path keeps the vacancy within 4.5 Å of the guest. PBEsol relaxed the atoms to 0.005 eV/Å without strain, and to 0.01 at each strain of the series. The saddle, to twice those forces, came from a minimum-mode search on 2×2×2 k-points that tested its curvature and order once but not its ends, and was mostly followed by relaxations across that mode and our own Newton steps along it. r²SCAN and RPBE each moved the atoms again, without strain. Each method has its own lattice and elastic constants, and its cutoff's middle is 390 eV in PBEsol, 450 eV in r²SCAN and 390 eV in RPBE. Each relaxed cell was searched for lower electronic states of that symmetry. A strained one starts from the unstrained structure and magnetic order, so another form may come lower under strain. Dipoles come from the stress less the perfect supercell's, averaged over the defect's own symmetry.", "known_error": "This kind missed its check against measurements. The main methods missed five measured migration volumes, all small and four of them in metals, by 93% of their mean size on average, and one in its sign. PBEsol came within 15% on average of ten activation volumes of diffusion in Cu, Ag, Au and Al, but those are mostly the vacancy's formation. Five interstitials' anisotropies at rest in bcc metals came within 4% on average, though four were measured only as one range. No compound or saddle's anisotropy was checked. The k-mesh suits the barrier and the migration volume, in which its error mostly cancels, but is coarse for each state's own relaxation volume and dipole. ", "definitions": "Strain and stress are positive in tension. The conventional cell's a lies along x and its b in the plane of x and y, and tensors are listed as xx, yy, zz, yz, xz and xy. The elastic dipole is minus the formation energy's slope in the strain, with the atoms' chemical potentials fixed. The relaxation volume is that energy's slope in the pressure, where 1 Å³ is 6.24 meV/GPa. It's the crystal's change of volume at a fixed number of sites. An atom's listed neighbours are only its nearest, and may leave out bonds that are over about a tenth longer. So these volumes and the series leave out the new site that a vacancy's atom may take elsewhere, which its formation volume and enthalpy would include. The barrier is the saddle's energy over the lowest form's, which needn't lie beside it, and leaves out the defect's formation. The migration dipole is the saddle's less the mean over the lowest form's orientations, and a positive migration volume means that pressure raises the barrier. Under biaxial strain the crystal is a film on the named plane with a free face, and under uniaxial stress a bar along the named direction with free sides, both by linear elasticity. Slopes are for the printed orientation under each equivalent plane or direction. The series takes at each sign the one that lowers the energy most, as if the defect could turn, and does so for the form and the saddle separately, so it gives the easiest copy of this hop, which needn't be enough for long-range travel. The barrier's slopes hold only while a strain splits the lowest form's orientations by less than kT.", "notes": ["Another saddle on the path lay within 0.15 eV of this one, and could become the highest under strain.", "Another form lay within 0.15 eV of the lowest, and could fall below it under strain."], "host_crystal": {"space_group": "Im-3m", "a_b_c_Å": {"PBEsol": [3.13, 3.13, 3.13], "r²SCAN": [3.151, 3.151, 3.151], "RPBE": [3.175, 3.175, 3.175]}, "volume_per_atom_Å3": {"PBEsol": 15.33, "r²SCAN": 15.64, "RPBE": 16.0}, "bulk_modulus_GPa": {"PBEsol": 280, "r²SCAN": 272, "RPBE": 249}, "elastic_constants_in_PBEsol_GPa": {"C11": 498, "C12": 171, "C44": 106}}, "lowest_form": {"structure_in_PBEsol": {"point_group_within_0.04_Å": "mm2", "in_words": "One Ta has 8 Mo at 2.73 to 2.74 Å, and lies on a site of Mo, which in the perfect crystal has 8 neighbours at a mean 2.71 Å. A site of Mo, which in the perfect crystal has 8 neighbours at a mean 2.71 Å, is empty, with 8 Mo at 2.68 to 2.69 Å from its middle.", "nearest_atoms_Å": ["Ta -1.56 -1.56 0.00", "Mo 0.02 0.02 -1.56", "Mo 0.02 0.02 1.56", "Mo 3.12 0.01 -1.55", "Mo 3.11 3.11 1.55", "Mo 0.01 3.12 -1.55", "Mo 3.11 3.11 -1.55", "Mo 3.12 0.01 1.55", "Mo 0.01 3.12 1.55", "Mo -3.14 -3.14 -1.57", "Mo -3.14 -3.14 1.57", "Mo -3.15 0.01 -1.57", "Mo 0.01 -3.15 -1.57", "Mo 0.01 -3.15 1.57", "Mo -3.15 0.01 1.57"]}, "Bader_charges_and_volumes_in_PBEsol": "Ta +0.53 e and 14.8 Å³", "elastic_dipole_eV": {"PBEsol": [-6.7, -6.7, -6.4, 0.0, 0.0, 0.0], "r²SCAN": [-6.0, -6.0, -5.8, 0.0, 0.0, 0.0], "RPBE": [-5.3, -5.3, -5.1, 0.0, 0.0, 0.0]}, "relaxation_volume_Å3": {"PBEsol": -3.8, "r²SCAN": -3.5, "RPBE": -3.4}}, "saddle": {"structure_in_PBEsol": {"point_group_within_0.04_Å": "m", "in_words": "One Ta has 7 Mo at 2.70 to 2.77 Å, and lies on a site of Mo, which in the perfect crystal has 8 neighbours at a mean 2.71 Å. A site of Mo, which in the perfect crystal has 8 neighbours at a mean 2.71 Å, is empty, with 1 Mo at 1.68 Å and 7 Mo at 2.64 to 2.74 Å from its middle. The host's other largest moves are Mo by 1.04 Å.", "nearest_atoms_Å": ["Ta 0.01 -1.55 1.55", "Mo 0.96 0.58 -0.58", "Mo 1.53 3.07 -3.07", "Mo -1.53 0.00 -3.08", "Mo -1.53 3.08 0.00", "Mo -1.56 3.10 -3.10", "Mo -1.60 -0.01 0.01", "Mo 1.57 0.01 3.13", "Mo 1.57 -3.13 -0.01", "Mo 1.57 3.12 0.03", "Mo 1.57 -0.03 -3.12", "Mo -1.59 -3.17 0.01", "Mo 1.56 -3.15 3.15", "Mo -1.59 -0.01 3.17", "Mo -1.58 -3.15 3.15"]}, "Bader_charges_and_volumes_in_PBEsol": "Ta +0.54 e and 15.4 Å³", "elastic_dipole_eV": {"PBEsol": [-6.7, -6.5, -6.5, 2.6, -2.2, 2.2], "r²SCAN": [-5.7, -5.5, -5.5, 2.6, -2.3, 2.3], "RPBE": [-4.9, -4.8, -4.8, 2.4, -2.0, 2.0]}, "relaxation_volume_Å3": {"PBEsol": -3.8, "r²SCAN": -3.3, "RPBE": -3.1}}, "hop": {"largest_moves_between_its_ends": "Mo by (1.6, -1.5, 1.5) Å", "barrier_eV": {"PBEsol": 1.34, "r²SCAN": 1.46, "RPBE": 1.28}, "migration_dipole_eV": {"PBEsol": [-0.1, 0.1, 0.1, 2.6, -2.2, 2.2], "r²SCAN": [0.3, 0.5, 0.5, 2.6, -2.3, 2.3], "RPBE": [0.3, 0.5, 0.5, 2.4, -2.0, 2.0]}, "migration_volume_Å3": {"PBEsol": 0.0, "r²SCAN": 0.2, "RPBE": 0.3}, "slopes_of_the_barrier": {"meV_per_%_of_biaxial_strain": {"(1 1 0), (1 0 -1)": {"PBEsol": 42, "r²SCAN": 38, "RPBE": 34}, "(1 -1 0), (1 0 1)": {"PBEsol": -43, "r²SCAN": -48, "RPBE": -44}, "(0 1 -1)": {"PBEsol": -48, "r²SCAN": -52, "RPBE": -48}, "(0 1 1)": {"PBEsol": 51, "r²SCAN": 45, "RPBE": 41}}, "meV_per_%_of_strain_under_uniaxial_stress": {"[1 0 0]": {"PBEsol": 1, "r²SCAN": 0, "RPBE": -1}, "[0 1 0], [0 0 1]": {"PBEsol": -1, "r²SCAN": -3, "RPBE": -3}}}, "classical_rates_with_an_assumed_prefactor_of_1e13_per_s": {"at_400_°C": {"log10_of_hops_per_s": {"PBEsol": 3.0, "r²SCAN": 2.1, "RPBE": 3.4}, "factor_at_1_GPa_of_pressure": {"PBEsol": 1.0, "r²SCAN": 0.98, "RPBE": 0.97}, "range_of_the_methods_in_decades": 1.3}}}, "agreement_of_the_methods": "Each of the defect's volumes and slopes has 3 methods. Of the 6 that aren't close to zero, they agree on every sign, and their range is a median 14% of the largest size.", "series_in_PBEsol": {"hydrostatic_pressure": {"volume_change_%": [-1.5, 0.0, 1.5], "pressure_GPa": [4.34, 0.0, -4.06], "lowest_form": {"mean_distance_from_Ta_to_its_8_nearest_Mo_Å": [2.719, 2.733, 2.747], "mean_distance_from_an_empty_site_of_Mo_to_its_neighbours_Å": [2.67, 2.687, 2.705]}, "saddle": {"mean_distance_from_Ta_to_its_7_nearest_Mo_Å": [2.719, 2.733, 2.747], "mean_distance_from_an_empty_site_of_Mo_to_its_neighbours_Å": [2.549, 2.565, 2.581]}, "barrier_eV": [1.341, 1.342, 1.341]}, "biaxial_strain_on_(1 1 0)_unless_another_is_named": {"strain_%": [-2.0, -1.0, 0.0, 1.0, 2.0], "stress_GPa": [-10.17, -4.84, 0.0, 4.36, 8.28], "volume_change_per_unit_strain": 1.09, "lowest_form": {"plane": ["(1 0 -1)", "(1 0 -1)", null, "(1 1 0)", "(1 1 0)"], "mean_distance_from_Ta_to_its_8_nearest_Mo_Å": [2.713, 2.723, 2.733, 2.744, 2.755], "mean_distance_from_an_empty_site_of_Mo_to_its_neighbours_Å": [2.661, 2.674, 2.687, 2.701, 2.714]}, "saddle": {"plane": ["(0 1 1)", "(0 1 1)", null, "(0 1 -1)", "(0 1 -1)"], "mean_distance_from_Ta_to_its_7_nearest_Mo_Å": [2.72, 2.726, 2.733, 2.746, 2.76], "mean_distance_from_an_empty_site_of_Mo_to_its_neighbours_Å": [2.54, 2.553, 2.565, 2.576, 2.586]}, "barrier_eV": [1.208, 1.283, 1.342, 1.287, 1.221]}, "uniaxial_stress_along_[1 0 0]_unless_another_is_named": {"strain_%": [-1.0, 0.0, 1.0], "stress_GPa": [-4.2, 0.0, 4.0], "volume_change_per_unit_strain": 0.49, "lowest_form": {"direction": ["[1 0 0]", null, "[0 0 1]"], "mean_distance_from_Ta_to_its_8_nearest_Mo_Å": [2.728, 2.733, 2.738], "mean_distance_from_an_empty_site_of_Mo_to_its_neighbours_Å": [2.682, 2.687, 2.693]}, "saddle": {"direction": ["[1 0 0]", null, "[0 1 0]"], "mean_distance_from_Ta_to_its_7_nearest_Mo_Å": [2.729, 2.733, 2.738], "mean_distance_from_an_empty_site_of_Mo_to_its_neighbours_Å": [2.559, 2.565, 2.57]}, "barrier_eV": [1.333, 1.342, 1.336]}}, "run_times": ["PBEsol relaxation and search for lower states of the perfect supercell, in the DFT code (128 atoms): 115 s on 32 vCPUs (AMD EPYC).", "PBEsol relaxation and search for lower states, in the DFT code (127 atoms): 1,375 s on 32 vCPUs (AMD EPYC).", "PBEsol relaxations and searches for lower states under strain of the perfect supercell, in the DFT code, 8 runs (128 atoms): 146 to 1,372 s each on 32 vCPUs (AMD EPYC, Intel Xeon).", "PBEsol relaxations and searches for lower states under strain, in the DFT code, 3 runs (127 atoms): 2,106 to 3,032 s each on 32 vCPUs (AMD EPYC).", "PBEsol relaxations and searches for lower states under strain, in the DFT code, in which at least one calculation stopped for want of memory (127 atoms): 659 s on 32 vCPUs (AMD EPYC).", "PBEsol saddle search, in the DFT code (127 atoms): 959 s on 32 vCPUs (AMD EPYC).", "PBEsol saddle search and search for lower states, in the DFT code, in which at least one calculation stopped for want of memory (127 atoms): 2,643 s on 32 vCPUs (AMD EPYC).", "PBEsol saddle search and search for lower states, in the DFT code (127 atoms): 2,770 s on 32 vCPUs (Intel Xeon).", "PBEsol saddle searches and searches for lower states under strain, in the DFT code, in which at least one calculation stopped for want of memory, 3 runs (127 atoms): 1,611 to 3,018 s each on 32 vCPUs (AMD EPYC).", "PBEsol saddle searches and searches for lower states under strain, in the DFT code, 3 runs (127 atoms): 2,354 to 9,935 s each on 32 vCPUs (AMD EPYC, Intel Xeon).", "r²SCAN relaxation and search for lower states of the perfect supercell, in the DFT code (128 atoms): 70 s on 32 vCPUs (AMD EPYC).", "r²SCAN relaxation and search for lower states, in the DFT code (127 atoms): 872 s on 32 vCPUs (AMD EPYC).", "r²SCAN saddle search and search for lower states, in the DFT code (127 atoms): 3,367 s on 32 vCPUs (Intel Xeon).", "RPBE relaxation and search for lower states of the perfect supercell, in the DFT code (128 atoms): 49 s on 32 vCPUs (AMD EPYC).", "RPBE relaxation and search for lower states, in the DFT code (127 atoms): 503 s on 32 vCPUs (Intel Xeon).", "RPBE saddle search and search for lower states, in the DFT code (127 atoms): 1,076 s on 32 vCPUs (AMD EPYC)."]}